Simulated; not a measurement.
{"formula": "MgNi2O4", "space_group": "Cm", "property": "electric field gradients and quadrupole couplings", "method": {"name": "r²SCAN+U (U = 2.4 eV on Ni)", "program": "our DFT code", "known_error": "In our tests on 74 crystals, none a known magnet or with a U, 83 quadrupole couplings lay typically 10% from the measured ones, but small ones can be far off, and in four salts with nearly degenerate d orbitals Fe's Mössbauer splittings were mostly 1.6 to 3 times too large."}, "notes": ["The gradients are for atoms at rest. Vzz is the tensor's principal value of largest size. A coupling is the size of eQVzz/h, for the isotope's tabulated quadrupole moment Q (Stone, IAEA, INDC(NDS)-0833, 2021). A site's number counts its element's sites in the structure's order.", "The gradients are those of the magnetic state, whose order, uneven filling of the orbitals or slight distortion can give a site a gradient or an asymmetry that the structure's symmetry forbids. Where it makes a site's atoms differ, the largest is given. An NQR line leaves out the hyperfine field of that order, which would split it.", "The remaining notes are on the crystal's structure and ground state.", "In our tests on oxides of divalent Mn or Ni, the gap in r²SCAN with a U was mostly too narrow, by up to 1.8 eV.", "r²SCAN+U can choose the wrong magnetic order, or give one to a crystal that really has none.", "With a U, an order of the d orbitals can distort a crystal far more than it really does."], "caution": "Some of these results are doubtful; see the notes after them.", "values": {"sites": {"Mg1": {"Vzz_1e21_V_per_m2": -0.37, "asymmetry": 0.11, "Vzz_axis": "along c (towards a neighbouring O)", "isotope": "25Mg", "quadrupole_coupling_size_MHz": 1.78, "highest_NQR_line_MHz": 0.532}, "Mg2": {"Vzz_1e21_V_per_m2": -1.39, "asymmetry": 0.25, "Vzz_axis": "at 43° to its shortest bond (to O)", "isotope": "25Mg", "quadrupole_coupling_size_MHz": 6.71, "highest_NQR_line_MHz": 1.99}, "Mg3": {"Vzz_1e21_V_per_m2": -0.47, "asymmetry": 0.09, "Vzz_axis": "along c (towards a neighbouring O)", "isotope": "25Mg", "quadrupole_coupling_size_MHz": 2.25, "highest_NQR_line_MHz": 0.675}, "Mg4": {"Vzz_1e21_V_per_m2": -0.44, "asymmetry": 0.68, "Vzz_axis": "at 90° to its shortest bond (to O)", "isotope": "25Mg", "quadrupole_coupling_size_MHz": 2.12, "highest_NQR_line_MHz": 0.591}, "Mg5": {"Vzz_1e21_V_per_m2": -0.46, "asymmetry": 0.21, "Vzz_axis": "towards a neighbouring O", "isotope": "25Mg", "quadrupole_coupling_size_MHz": 2.2, "highest_NQR_line_MHz": 0.655}, "Mg6": {"Vzz_1e21_V_per_m2": -0.2, "asymmetry": 0.36, "Vzz_axis": "towards a neighbouring O", "isotope": "25Mg", "quadrupole_coupling_size_MHz": 0.971, "highest_NQR_line_MHz": 0.284}, "Ni1": {"Vzz_1e21_V_per_m2": -0.62, "asymmetry": 0.65, "isotope": "61Ni", "quadrupole_coupling_size_MHz": 2.44, "highest_NQR_line_MHz": 1.3}, "Ni2": {"Vzz_1e21_V_per_m2": -2.29, "asymmetry": 0.4, "isotope": "61Ni", "quadrupole_coupling_size_MHz": 8.98, "highest_NQR_line_MHz": 4.61}, "Ni3": {"Vzz_1e21_V_per_m2": -1.03, "asymmetry": 0.41, "isotope": "61Ni", "quadrupole_coupling_size_MHz": 4.03, "highest_NQR_line_MHz": 2.07}, "Ni4": {"Vzz_1e21_V_per_m2": -2.27, "asymmetry": 0.42, "isotope": "61Ni", "quadrupole_coupling_size_MHz": 8.91, "highest_NQR_line_MHz": 4.58}, "Ni5": {"Vzz_1e21_V_per_m2": 3.87, "asymmetry": 0.53, "isotope": "61Ni", "quadrupole_coupling_size_MHz": 15.2, "highest_NQR_line_MHz": 7.92}, "Ni6": {"Vzz_1e21_V_per_m2": -1.22, "asymmetry": 0.13, "isotope": "61Ni", "quadrupole_coupling_size_MHz": 4.79, "highest_NQR_line_MHz": 2.4}, "Ni7": {"Vzz_1e21_V_per_m2": -4.01, "asymmetry": 0.13, "isotope": "61Ni", "quadrupole_coupling_size_MHz": 15.7, "highest_NQR_line_MHz": 7.87}, "Ni8": {"Vzz_1e21_V_per_m2": -4.64, "asymmetry": 0.28, "isotope": "61Ni", "quadrupole_coupling_size_MHz": 18.2, "highest_NQR_line_MHz": 9.2}, "Ni9": {"Vzz_1e21_V_per_m2": -4.74, "asymmetry": 0.21, "isotope": "61Ni", "quadrupole_coupling_size_MHz": 18.6, "highest_NQR_line_MHz": 9.35}, "O1": {"Vzz_1e21_V_per_m2": 9.0, "asymmetry": 0.01, "isotope": "17O", "quadrupole_coupling_size_MHz": 5.57, "highest_NQR_line_MHz": 1.67}, "O2": {"Vzz_1e21_V_per_m2": -9.96, "asymmetry": 0.45, "isotope": "17O", "quadrupole_coupling_size_MHz": 6.16, "highest_NQR_line_MHz": 1.78}, "O3": {"Vzz_1e21_V_per_m2": -7.61, "asymmetry": 0.53, "isotope": "17O", "quadrupole_coupling_size_MHz": 4.71, "highest_NQR_line_MHz": 1.35}, "O4": {"Vzz_1e21_V_per_m2": 9.0, "asymmetry": 0.01, "isotope": "17O", "quadrupole_coupling_size_MHz": 5.57, "highest_NQR_line_MHz": 1.67}, "O5": {"Vzz_1e21_V_per_m2": 8.93, "asymmetry": 0.01, "isotope": "17O", "quadrupole_coupling_size_MHz": 5.53, "highest_NQR_line_MHz": 1.66}, "O6": {"Vzz_1e21_V_per_m2": -7.83, "asymmetry": 0.6, "isotope": "17O", "quadrupole_coupling_size_MHz": 4.85, "highest_NQR_line_MHz": 1.37}, "O7": {"Vzz_1e21_V_per_m2": -7.78, "asymmetry": 0.52, "isotope": "17O", "quadrupole_coupling_size_MHz": 4.82, "highest_NQR_line_MHz": 1.38}, "O8": {"Vzz_1e21_V_per_m2": 9.07, "asymmetry": 0.02, "isotope": "17O", "quadrupole_coupling_size_MHz": 5.61, "highest_NQR_line_MHz": 1.68}, "O9": {"Vzz_1e21_V_per_m2": 8.93, "asymmetry": 0.23, "isotope": "17O", "quadrupole_coupling_size_MHz": 5.52, "highest_NQR_line_MHz": 1.64}, "O10": {"Vzz_1e21_V_per_m2": -7.6, "asymmetry": 0.51, "isotope": "17O", "quadrupole_coupling_size_MHz": 4.7, "highest_NQR_line_MHz": 1.35}, "O11": {"Vzz_1e21_V_per_m2": -8.89, "asymmetry": 0.18, "isotope": "17O", "quadrupole_coupling_size_MHz": 5.5, "highest_NQR_line_MHz": 1.64}, "O12": {"Vzz_1e21_V_per_m2": 8.58, "asymmetry": 0.0, "isotope": "17O", "quadrupole_coupling_size_MHz": 5.31, "highest_NQR_line_MHz": 1.59}, "O13": {"Vzz_1e21_V_per_m2": -9.35, "asymmetry": 0.6, "isotope": "17O", "quadrupole_coupling_size_MHz": 5.79, "highest_NQR_line_MHz": 1.64}, "O14": {"Vzz_1e21_V_per_m2": -8.12, "asymmetry": 0.91, "isotope": "17O", "quadrupole_coupling_size_MHz": 5.03, "highest_NQR_line_MHz": 1.35}, "O15": {"Vzz_1e21_V_per_m2": -8.36, "asymmetry": 0.9, "isotope": "17O", "quadrupole_coupling_size_MHz": 5.18, "highest_NQR_line_MHz": 1.39}, "O16": {"Vzz_1e21_V_per_m2": -8.35, "asymmetry": 0.96, "isotope": "17O", "quadrupole_coupling_size_MHz": 5.17, "highest_NQR_line_MHz": 1.38}, "O17": {"Vzz_1e21_V_per_m2": -8.16, "asymmetry": 0.91, "isotope": "17O", "quadrupole_coupling_size_MHz": 5.05, "highest_NQR_line_MHz": 1.35}, "O18": {"Vzz_1e21_V_per_m2": -10.6, "asymmetry": 0.64, "isotope": "17O", "quadrupole_coupling_size_MHz": 6.56, "highest_NQR_line_MHz": 1.84}}}, "structure": {"cell": {"a": 10.057, "b": 5.797, "c": 14.3, "beta": 90.88}, "sites": [["Mg", "2a", 0, 0, 0], ["Mg", "2a", 0.0059, 0, 0.6173], ["Mg", "2a", 0.0133, 0, 0.2349], ["Mg", "2a", 0.3337, 0, 0.6661], ["Mg", "2a", 0.3491, 0, 0.9006], ["Mg", "2a", 0.6634, 0, 0.3343], ["Ni", "2a", 0.1715, 0, 0.45], ["Ni", "2a", 0.3384, 0, 0.2833], ["Ni", "2a", 0.5066, 0, 0.117], ["Ni", "2a", 0.6745, 0, 0.9502], ["Ni", "2a", 0.6759, 0, 0.568], ["Ni", "2a", 0.8427, 0, 0.7837], ["Ni", "4b", 0.0916, 0.2493, 0.7834], ["Ni", "4b", 0.2565, 0.2501, 0.117], ["Ni", "4b", 0.42, 0.2496, 0.4505], ["O", "2a", 0.0192, 0, 0.3722], ["O", "2a", 0.1552, 0, 0.7143], ["O", "2a", 0.1922, 0, 0.1851], ["O", "2a", 0.323, 0, 0.5288], ["O", "2a", 0.3555, 0, 0.0378], ["O", "2a", 0.4835, 0, 0.3816], ["O", "2a", 0.5286, 0, 0.8518], ["O", "2a", 0.6575, 0, 0.1964], ["O", "2a", 0.6935, 0, 0.7041], ["O", "2a", 0.8206, 0, 0.0486], ["O", "2a", 0.855, 0, 0.5202], ["O", "2a", 0.9944, 0, 0.8628], ["O", "4b", 0.0837, 0.2274, 0.5215], ["O", "4b", 0.0949, 0.2764, 0.0455], ["O", "4b", 0.2537, 0.2763, 0.8547], ["O", "4b", 0.2588, 0.2233, 0.3783], ["O", "4b", 0.4183, 0.2241, 0.1884], ["O", "4b", 0.4302, 0.2739, 0.7121]], "relaxed_in": "r²SCAN+U (U = 2.4 eV on Ni)", "starting_structure": "a calculated one from the Materials Project"}, "ground_state": {"method": "r²SCAN+U", "program": "our DFT code", "energy_above_hull_meV_per_atom": 44, "magnetic_order": "ferrimagnetic"}, "notes_on_the_results": {"notes": ["The gradient at Ni1, Ni2, Ni3, Ni4, Ni5, Ni6, Ni7, Ni8 and Ni9 is less sure than the known error says. In our repeats of gradients over 0.3 × 10²¹ V/m² that passed our other checks, our DFT code's and VASP's sizes differed by over a quarter at 17 of 48 sites of Ni and 12 of 44 of Ir, against 4% of all others.", "Where the asymmetry is near 1, Vzz's sign and axis say little.", "The remaining notes are on the crystal's structure and ground state.", "The crystal's relaxation began in space group P3m1 with 42 atoms in the primitive cell, and didn't keep that symmetry.", "Another structure of this formula, one from our own calculations in space group Imma, lies 41 meV per atom below the crystal.", "In rougher runs, whose k-points may differ, another magnetic order lies only 3.9 meV per magnetic atom above the one that is given, and has a gap in r²SCAN+U that is about 0.3 eV wider.", "The electrons with a U may settle in several states, and this is the lowest that a search found in this cell."]}, "run_times": {"this_property": ["Our DFT code, r²SCAN+U single point with electric field gradients (42 atoms, 120 k-points, spin-polarised): 4.5 min on 16 vCPUs (AMD EPYC)."]}}